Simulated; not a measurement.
{"material": "amorphous SiO₂/largely crystalline HfO₂ with an oxide layer of 75% La and 25% Tc", "family": "dipole layers between amorphous silica and largely crystalline hafnia", "design": {"dopant": "La", "codopant": "Tc", "share": 25}, "added_cations_1e14_per_cm2": {"La": 5.44, "Tc": 1.81}, "method": "Learned potentials made this structure. NEP89 quenched the two films, and PET-MAD relaxed them, and then, with every mass set to 25 u, melted the middle of the stack at 5000 K, held it at 3200 K for 4.5 ps, cooled it to 1400 K in 9 ps and then to 100 K, and relaxed it. r²SCAN at 500 eV (PAW, Γ point, dipole correction) then relaxed it for up to 12 steps, towards 0.12 eV/Å. Atoms tagged 0 stayed where the potentials put them, and those tagged 2 moved as one body. The undoped stacks' and crystalline oxides' values were calculated beforehand in the DFT code, with the same PAW files. A threshold shift is the vacuum step of a blank, which is the same stack with a layer of HfO₂, less this stack's. In trials with Tc alone, no chain of bonds joined the silica to the hafnia in 8 of 11 cells. The shift of such a cell is that of two separate faces with the oxide between them, and not of a bonded gate stack.", "check_against_measurements": "This method missed its check: for six elements, differences between mean shifts were 0.32 V off, where 0.25 was allowed and predicting no change gives 0.44. That supports a large change's direction, and not its size. The other quantities are unchecked. No measured shift was compared for Tc.", "limits": "There is no silicon channel, gate metal or fixed charge, and the layer was put at the interface by hand. The potentials have no explicit long-range electrostatics. PET-MAD's energies favour large dipoles more than r²SCAN's do, so it probably exaggerates differences between layers. The slab's free faces can set its gap. The melt's height is fixed by an assumed volume for each oxide, which the added thickness mostly repeats.", "note": "This is one small glass. Its step scatters from glass to glass by 0.6 to 1.2 V, depending on the layer, so only the mean of many is a prediction. A state's shares are as the DFT code divides it among the atoms, and another division would give other shares.", "zero_of_the_shifts": "The blank only adds HfO₂ to HfO₂, which should shift nothing, yet its vacuum step lies 0.26 ± 0.05 V from that of the stack with no layer, for an unknown cause. So the zero of these shifts is unsure by about that much, and those from the blank were mostly more negative than the measured ones.", "threshold_shift_of_all_cells_V": {"mean": -0.511, "standard_error": 0.071, "cells": 113, "mean_from_the_stack_with_no_layer": -0.247}, "r2SCAN": {"vacuum_step_hafnia_less_silica_eV": -1.362, "slab_gap_eV": 1.453, "highest_filled_state_shares": {"O": 0.94, "Si": 0.02, "Hf": 0.0, "La": 0.04, "Tc": 0.0}, "lowest_empty_state_shares": {"O": 0.49, "Si": 0.0, "Hf": 0.0, "La": 0.02, "Tc": 0.48}, "threshold_shift_V": 0.386, "largest_force_left_eV_per_angstrom": 0.458, "dopants": {"La": {"effective_coordination_number": 4.61, "oxygen_bond_angstrom": 2.378, "share_of_its_oxygens_on_Si": 0.22, "share_of_its_oxygens_on_Hf": 0.52}, "Tc": {"effective_coordination_number": 3.96, "oxygen_bond_angstrom": 1.715, "share_of_its_oxygens_on_Si": 0.0, "share_of_its_oxygens_on_Hf": 0.12}}, "Si_O_Si_bridges": 47, "oxygens_on_one_Si": 3, "O_O_bonds": 0}, "structure_from_the_learned_potentials": {"cell_angstrom": [10.5, 10.5, 30.0], "elements": "O O O O O O Si O Si Si Si O O O O O Si Si Si O O O O O O Si Si Si O O O Si O O O O Si O O O O Si O O O O Si Si O O Si Si O O Si O O O O O Si Si Si Si O O O Si O O O Si O O Hf O O Hf O Hf O O O Hf O Hf O O O O Hf O Hf Hf Hf Hf O O O O O O Hf O O O Hf O Hf O O O O Hf O O Hf Hf O O O Hf O O Hf O Hf O O O Hf Hf O O O Hf Hf O O O O Hf O O La O La Tc La O O O O O Tc La O O O O O O La O O O La O", "tags": "101110011011010001010010011000100001011110010000100011110011111001010101211122122221221112212111211211222111121122221212211221122111221221112221111111111111111111111111", "positions_angstrom": [[8.052, 2.656, 9.675], [5.072, 6.774, 6.307], [5.661, 6.068, 9.763], [8.427, 4.43, 11.743], [1.558, 8.105, 11.778], [7.881, 7.636, 5.97], [1.552, 8.604, 6.312], [6.333, 8.478, 10.645], [4.16, 5.455, 9.639], [4.148, 9.952, 6.145], [9.143, 0.386, 12.748], [4.687, 4.697, 12.678], [2.979, 3.093, 6.214], [3.952, 2.166, 12.181], [3.766, 5.393, 8.037], [9.77, 1.144, 8.402], [4.413, 2.364, 6.446], [6.785, 9.945, 11.09], [8.202, 1.289, 8.806], [4.329, 3.922, 10.208], [1.189, 4.68, 7.796], [5.832, 3.13, 6.138], [2.631, 10.381, 12.068], [2.469, 7.542, 7.177], [9.342, 5.638, 5.249], [1.596, 6.529, 11.23], [3.991, 0.641, 11.638], [9.357, 4.074, 5.696], [6.7, 7.83, 8.162], [0.802, 9.751, 7.176], [1.047, 6.654, 9.644], [0.252, 5.694, 8.657], [4.373, 0.968, 5.598], [9.897, 6.681, 7.657], [2.63, 5.498, 5.714], [8.149, 6.701, 10.295], [3.447, 0.871, 8.599], [8.84, 1.922, 12.097], [0.88, 9.948, 9.852], [6.369, 2.9, 11.7], [10.427, 6.153, 11.768], [7.42, 2.819, 6.418], [1.883, 1.278, 8.416], [3.632, 6.681, 14.292], [0.444, 3.66, 5.608], [4.423, 2.023, 8.034], [1.805, 4.212, 6.339], [0.62, 0.262, 8.415], [7.958, 9.926, 12.208], [3.784, 10.035, 7.738], [9.432, 7.019, 6.117], [6.34, 7.835, 6.584], [5.492, 0.054, 11.88], [9.776, 4.806, 9.585], [6.741, 7.246, 9.684], [2.066, 5.611, 12.647], [8.34, 2.939, 5.01], [7.462, 1.465, 7.351], [3.181, 6.284, 10.595], [3.914, 0.587, 10.055], [4.831, 3.44, 11.673], [9.205, 5.602, 10.883], [3.414, 5.247, 13.54], [3.541, 6.37, 6.762], [8.438, 3.956, 7.094], [7.444, 0.176, 9.745], [2.795, 9.296, 5.44], [7.909, 2.972, 11.238], [5.598, 9.187, 6.02], [0.053, 10.263, 12.275], [0.24, 7.899, 5.573], [1.292, 9.662, 11.419], [7.754, 3.12, 22.972], [3.837, 3.149, 19.427], [2.211, 6.643, 20.837], [8.688, 6.007, 19.106], [7.753, 10.121, 22.973], [3.915, 1.366, 23.469], [3.505, 10.299, 19.407], [1.25, 6.616, 24.565], [7.797, 1.368, 24.93], [10.282, 6.618, 23.171], [10.281, 3.117, 23.173], [7.645, 2.987, 20.892], [2.544, 4.866, 24.941], [1.25, 3.116, 24.565], [1.097, 8.407, 20.921], [3.666, 8.383, 21.265], [8.929, 1.406, 21.413], [7.797, 4.868, 24.928], [6.504, 3.115, 24.559], [6.083, 7.05, 19.826], [9.167, 4.867, 23.457], [2.334, 3.112, 20.814], [4.906, 4.945, 19.629], [7.844, 10.316, 20.753], [0.104, 1.366, 24.985], [4.188, 8.715, 17.556], [1.169, 4.81, 21.241], [5.358, 1.365, 24.99], [1.08, 9.986, 18.828], [3.598, 6.562, 19.286], [1.25, 10.115, 24.565], [0.103, 4.867, 24.987], [2.504, 6.619, 22.983], [9.714, 2.566, 16.924], [10.296, 4.787, 19.789], [8.96, 4.827, 21.383], [4.986, 1.351, 19.752], [10.28, 10.116, 23.174], [5.122, 0.164, 14.886], [1.127, 1.425, 20.561], [5.028, 10.116, 23.178], [6.504, 6.615, 24.558], [2.545, 1.369, 24.942], [5.357, 8.365, 24.99], [4.71, 8.471, 19.493], [9.167, 1.366, 23.457], [9.042, 3.125, 19.38], [2.502, 3.12, 22.982], [7.755, 6.62, 22.972], [7.675, 6.45, 20.821], [5.554, 5.09, 17.729], [2.545, 8.368, 24.939], [3.916, 8.366, 23.468], [8.566, 8.356, 21.035], [2.501, 10.039, 17.399], [5.357, 4.866, 24.99], [7.796, 8.367, 24.927], [4.778, 1.058, 17.487], [2.085, 10.154, 20.855], [0.035, 1.559, 18.583], [0.103, 8.365, 24.987], [5.028, 3.116, 23.178], [6.412, 1.368, 21.189], [6.504, 10.115, 24.559], [9.168, 8.366, 23.457], [0.838, 6.43, 19.287], [3.637, 1.412, 21.35], [6.118, 9.937, 19.668], [5.029, 6.615, 23.176], [3.915, 4.866, 23.469], [2.502, 10.122, 22.983], [3.658, 4.919, 21.329], [10.061, 8.272, 18.808], [1.651, 1.355, 17.206], [4.143, 6.618, 16.517], [5.968, 0.751, 16.213], [9.134, 3.001, 14.57], [1.096, 3.426, 18.993], [6.469, 4.739, 20.892], [1.574, 8.785, 16.291], [6.398, 2.786, 19.147], [2.001, 5.965, 16.567], [8.023, 6.803, 15.218], [1.062, 6.863, 14.717], [8.783, 7.202, 13.763], [7.681, 5.078, 15.317], [0.106, 4.623, 14.954], [9.047, 0.087, 19.131], [6.838, 2.241, 15.846], [9.156, 7.248, 16.456], [7.604, 3.915, 17.592], [7.072, 10.098, 16.728], [6.552, 7.621, 15.418], [9.189, 0.743, 14.294], [1.695, 3.701, 16.415], [3.124, 4.156, 14.696]]}, "structure_after_r2SCAN": {"cell_angstrom": [10.5, 10.5, 30.0], "elements": "O O O O O O Si O Si Si Si O O O O O Si Si Si O O O O O O Si Si Si O O O Si O O O O Si O O O O Si O O O O Si Si O O Si Si O O Si O O O O O Si Si Si Si O O O Si O O O Si O O Hf O O Hf O Hf O O O Hf O Hf O O O O Hf O Hf Hf Hf Hf O O O O O O Hf O O O Hf O Hf O O O O Hf O O Hf Hf O O O Hf O O Hf O Hf O O O Hf Hf O O O Hf Hf O O O O Hf O O La O La Tc La O O O O O Tc La O O O O O O La O O O La O", "tags": "101110011011010001010010011000100001011110010000100011110011111001010101211122122221221112212111211211222111121122221212211221122111221221112221111111111111111111111111", "positions_angstrom": [[8.002, 2.675, 9.642], [5.072, 6.774, 6.307], [5.688, 6.05, 9.759], [8.337, 4.497, 11.694], [1.486, 8.186, 11.767], [7.881, 7.636, 5.97], [1.552, 8.604, 6.312], [6.286, 8.503, 10.643], [4.16, 5.528, 9.629], [4.148, 9.952, 6.145], [9.054, 0.489, 12.757], [4.569, 4.732, 12.752], [2.979, 3.093, 6.214], [3.894, 2.21, 12.18], [3.766, 5.393, 8.037], [9.77, 1.144, 8.402], [4.413, 2.364, 6.446], [6.754, 9.972, 11.083], [8.202, 1.289, 8.806], [4.173, 4.02, 10.259], [1.189, 4.68, 7.796], [5.832, 3.13, 6.138], [2.579, 10.451, 12.097], [2.469, 7.542, 7.177], [9.342, 5.638, 5.249], [1.692, 6.667, 11.133], [3.958, 0.683, 11.654], [9.357, 4.074, 5.696], [6.7, 7.83, 8.162], [0.802, 9.751, 7.176], [1.07, 6.663, 9.613], [0.252, 5.694, 8.657], [4.373, 0.968, 5.598], [9.897, 6.681, 7.657], [2.63, 5.498, 5.714], [8.134, 6.763, 10.24], [3.447, 0.871, 8.599], [8.716, 1.978, 12.061], [0.838, 9.989, 9.873], [6.273, 3.012, 11.647], [10.308, 6.292, 11.739], [7.42, 2.819, 6.418], [1.883, 1.278, 8.416], [3.604, 6.956, 14.028], [0.444, 3.66, 5.608], [4.423, 2.023, 8.034], [1.805, 4.212, 6.339], [0.62, 0.262, 8.415], [7.927, 9.967, 12.198], [3.784, 10.035, 7.738], [9.432, 7.019, 6.117], [6.34, 7.835, 6.584], [5.466, 0.106, 11.874], [9.783, 4.834, 9.607], [6.711, 7.278, 9.68], [1.997, 5.667, 12.492], [8.34, 2.939, 5.01], [7.462, 1.465, 7.351], [3.26, 6.513, 10.528], [3.857, 0.616, 10.076], [4.726, 3.518, 11.7], [9.137, 5.654, 10.854], [3.312, 5.451, 13.539], [3.541, 6.37, 6.762], [8.438, 3.956, 7.094], [7.438, 0.179, 9.739], [2.795, 9.296, 5.44], [7.82, 3.036, 11.193], [5.598, 9.187, 6.02], [-0.008, 10.359, 12.315], [0.24, 7.899, 5.573], [1.234, 9.765, 11.445], [6.815, 4.072, 22.825], [2.941, 4.101, 19.246], [1.276, 7.619, 20.702], [7.772, 6.952, 18.92], [6.814, 11.073, 22.826], [2.976, 2.318, 23.322], [2.548, 11.209, 19.259], [0.311, 7.567, 24.417], [6.859, 2.32, 24.782], [9.343, 7.569, 23.023], [9.342, 4.069, 23.025], [6.72, 3.899, 20.751], [1.606, 5.818, 24.793], [0.311, 4.067, 24.418], [0.206, 9.333, 20.897], [2.765, 9.326, 21.11], [7.994, 2.329, 21.249], [6.858, 5.82, 24.78], [5.566, 4.067, 24.412], [5.139, 7.968, 19.651], [8.228, 5.818, 23.31], [1.432, 4.075, 20.664], [3.972, 5.967, 19.476], [6.894, 11.22, 20.606], [-0.835, 2.318, 24.838], [3.216, 9.652, 17.351], [0.25, 5.768, 21.086], [4.419, 2.317, 24.843], [0.074, 11.007, 18.895], [2.656, 7.523, 19.105], [0.312, 11.067, 24.418], [-0.836, 5.819, 24.839], [1.565, 7.571, 22.836], [8.652, 3.224, 16.891], [9.393, 5.755, 19.632], [8.046, 5.799, 21.224], [4.079, 2.255, 19.632], [9.341, 11.067, 23.027], [4.251, 0.804, 14.754], [0.192, 2.428, 20.517], [4.089, 11.068, 23.03], [5.565, 7.567, 24.411], [1.606, 2.321, 24.794], [4.418, 9.317, 24.843], [3.757, 9.393, 19.314], [8.229, 2.318, 23.31], [8.151, 4.074, 19.267], [1.564, 4.072, 22.835], [6.816, 7.572, 22.825], [6.77, 7.403, 20.635], [4.618, 5.93, 17.552], [1.606, 9.32, 24.792], [2.978, 9.317, 23.32], [7.585, 9.291, 20.919], [1.45, 10.874, 17.394], [4.418, 5.818, 24.843], [6.858, 9.319, 24.78], [3.893, 1.965, 17.307], [1.14, 11.099, 20.759], [-0.96, 2.438, 18.58], [-0.836, 9.316, 24.84], [4.09, 4.068, 23.03], [5.458, 2.304, 21.096], [5.566, 11.066, 24.412], [8.229, 9.318, 23.31], [-0.066, 7.392, 19.12], [2.707, 2.362, 21.195], [5.156, 10.862, 19.544], [4.09, 7.567, 23.028], [2.976, 5.817, 23.322], [1.564, 11.074, 22.836], [2.75, 5.867, 21.171], [9.174, 9.165, 18.338], [0.639, 2.169, 17.055], [3.477, 7.535, 16.226], [5.054, 1.4, 16.103], [8.607, 3.104, 14.665], [0.192, 4.363, 18.833], [5.574, 5.651, 20.643], [0.26, 9.529, 16.738], [5.55, 3.545, 18.967], [1.399, 6.667, 16.058], [7.389, 7.171, 14.88], [0.309, 6.788, 14.074], [8.222, 7.385, 13.408], [7.026, 5.472, 15.042], [-0.31, 4.743, 14.797], [8.04, 1.017, 18.974], [6.062, 2.768, 15.671], [8.524, 7.558, 16.115], [6.692, 4.701, 17.445], [6.072, 10.709, 16.712], [5.993, 8.12, 15.052], [9.005, 0.851, 14.305], [1.329, 4.383, 16.483], [2.853, 4.509, 14.757]]}, "run_times": ["melt and quench of 2 cells with the learned potential PET-MAD, 64 runs (168 atoms): 2,134 to 11,784 s each on 4 vCPUs (AMD EPYC, Intel Xeon).", "r²SCAN relaxation, 128 runs (168 atoms): 155 to 1,141 s each on 16 vCPUs (AMD EPYC, Intel Xeon).", "HSE06 single point, 4 runs (168 atoms): 984 to 2,833 s each on 16 vCPUs (AMD EPYC, Intel Xeon)."]}